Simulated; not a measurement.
{"series": "Ag through sheets with one chalcogen vacancy in the upper face", "what_changes": "the sheet", "about": "These values are gathered from the members' own records, and the series may have further members that aren't given here. A pair of members is compared in the methods that have both. The methods disagree on it if two put it in opposite orders, each by more than any stated margin, and it's otherwise too close to tell if one is within that margin. Signs are counted likewise. A percentage is null where the mean size is within the margin. Agreement between methods doesn't show that they're right.", "quantities": [{"quantity": "the barrier for one neutral atom to pass through, from where it lands on the upper face (0 where it falls into the opening; a low one can hide a deep trap, as it leaves out the energy to get away), in eV", "methods_and_checks": ["Plane-wave PAW DFT in our DFT code, on a neutral, free-standing sheet. r²SCAN+rVV10 (in TaS₂ and NbS₂, rev-vdW-DF2) relaxed the minima and paths, which the learned potential PET-MAD-S 1.6 proposed, and the other functionals are single points at its structures. The barriers are unchecked, as we found no measured one for a metal's passage through a known opening. Against related measurements, mostly on supported sheets or bulk crystals, r²SCAN+rVV10 missed two of our marks. Taking a top under the free atom's energy plus 0.3 eV as passable, it gave 4 of 5 reported outcomes (3 of them inferred with DFT's help), but not the only one that was blocked, Au at bilayer silica. For K on graphene it gave a binding 46% (0.46 eV) stronger, and a height just over 7% lower, than those on graphite, against marks of 25% and 7%. It met our marks on 6 bond lengths in graphene's holes (1.2% off on average; 4 are EXAFS fits of N-doped carbon powders) and on adatoms' sites and magnetism (5 of 6 right, but not Co's site). The search can miss a lower path or minimum. A second one, with other random starts and twice the effort, moved 5 of 58 random cases' barriers by over 0.1 eV: one down by 0.4 eV (53%), and four up by 8 to 14%. Another learned potential led DFT to a barrier over 0.1 eV lower in 2 of 27 (by 4 to 5%), and to such a deeper minimum in 1 of 28 (by 7% of its binding). Cells about twice as large moved 10 barriers by 0.05 eV on average (1.5% of their mean, but 45% of the smallest), and their binding energies by up to 7%, though the cases that depend most on the k-mesh weren't among them. In 4 cases VASP, on the same structures, differed by up to 0.02 eV in the barrier (at most 8%) and up to 0.13 eV in the binding energy (29% of that one)."], "members": [{"member": "monolayer 1H-MoSe₂", "r²SCAN+rVV10": 4.81, "HSE06+rVV10": 4.69, "rev-vdW-DF2": 4.78, "RPBE": 4.79}, {"member": "monolayer 1H-MoS₂", "r²SCAN+rVV10": 6.21, "HSE06+rVV10": 6.0, "rev-vdW-DF2": 6.09, "RPBE": 6.4}, {"member": "monolayer 1H-TaS₂", "note": "On the way from below the atom meets a trap, out of which it has to climb about 3.9 eV in rev-vdW-DF2, more than the barrier from that side.", "rev-vdW-DF2": 3.85, "r²SCAN+rVV10": 3.84, "RPBE": 3.68}, {"member": "monolayer 1H-WSe₂", "r²SCAN+rVV10": 5.61, "HSE06+rVV10": 5.89, "rev-vdW-DF2": 5.42, "RPBE": 5.46}, {"member": "monolayer 1H-WS₂", "r²SCAN+rVV10": 6.98, "HSE06+rVV10": 7.17, "rev-vdW-DF2": 6.83, "RPBE": 7.06}, {"member": "monolayer 1T-HfSe₂", "r²SCAN+rVV10": 2.37, "HSE06+rVV10": 2.49, "rev-vdW-DF2": 2.28, "RPBE": 2.53}, {"member": "monolayer 1T-HfS₂", "r²SCAN+rVV10": 3.2, "HSE06+rVV10": 3.37, "rev-vdW-DF2": 3.14, "RPBE": 3.51}, {"member": "monolayer 1T-PtS₂", "r²SCAN+rVV10": 3.03, "HSE06+rVV10": 3.26, "rev-vdW-DF2": 2.78, "RPBE": 2.75}, {"member": "monolayer 1T-SnS₂", "r²SCAN+rVV10": 1.35, "HSE06+rVV10": 1.29, "rev-vdW-DF2": 1.33, "RPBE": 1.46}, {"member": "monolayer 1T-TiS₂", "note": "In r²SCAN+rVV10 the cell's moment is 0 μB at the upper landing and 3 at the top, so the barrier assumes that the spin changes freely on the way.", "r²SCAN+rVV10": 2.26, "HSE06+rVV10": 1.95, "rev-vdW-DF2": 2.29, "RPBE": 2.41}, {"member": "monolayer 1T-ZrS₂", "r²SCAN+rVV10": 2.87, "HSE06+rVV10": 2.94, "rev-vdW-DF2": 2.75, "RPBE": 2.97}, {"member": "monolayer GaS", "r²SCAN+rVV10": 2.27, "HSE06+rVV10": 2.2, "rev-vdW-DF2": 2.01, "RPBE": 2.12}, {"member": "monolayer GaSe", "note": "On the way from below the atom meets a trap, out of which it has to climb about 1.2 eV in r²SCAN+rVV10, more than the barrier from that side.", "r²SCAN+rVV10": 1.94, "HSE06+rVV10": 1.77, "rev-vdW-DF2": 1.59, "RPBE": 1.63}, {"member": "monolayer InSe", "r²SCAN+rVV10": 1.33, "HSE06+rVV10": 1.35, "rev-vdW-DF2": 1.24, "RPBE": 1.38}], "agreement": {"margin": 0.1, "all methods": {"on_each_member's_sign": {"agree": 14, "disagree": 0}, "on_each_pair's_order": {"agree": 86, "disagree": 2, "too_close_to_tell": 3}}, "rev-vdW-DF2 against r²SCAN+rVV10": {"on_each_member's_sign": {"agree": 14, "disagree": 0}, "on_each_pair's_order": {"agree": 86, "disagree": 0, "too_close_to_tell": 5}, "mean_difference": -0.121, "mean_absolute_difference_as_percent_of_the_mean_size": 3.7, "mean_absolute_difference_in_changes_between_members_as_percent_of_their_mean_size": 6.2}, "RPBE against r²SCAN+rVV10": {"on_each_member's_sign": {"agree": 14, "disagree": 0}, "on_each_pair's_order": {"agree": 87, "disagree": 1, "too_close_to_tell": 3}, "mean_difference": 0.00571, "mean_absolute_difference_as_percent_of_the_mean_size": 4.6, "mean_absolute_difference_in_changes_between_members_as_percent_of_their_mean_size": 10.6}, "HSE06+rVV10 against r²SCAN+rVV10": {"on_each_member's_sign": {"agree": 13, "disagree": 0}, "on_each_pair's_order": {"agree": 75, "disagree": 0, "too_close_to_tell": 3}, "mean_difference": 0.0108, "mean_absolute_difference_as_percent_of_the_mean_size": 4.6, "mean_absolute_difference_in_changes_between_members_as_percent_of_their_mean_size": 10.3}}}, {"quantity": "the atom's binding energy in the deepest minimum that was found at the opening with the sheet's atoms in their places, from the free atom (positive where it binds), in eV", "methods_and_checks": ["Plane-wave PAW DFT in our DFT code, on a neutral, free-standing sheet. r²SCAN+rVV10 (in TaS₂ and NbS₂, rev-vdW-DF2) relaxed the minima and paths, which the learned potential PET-MAD-S 1.6 proposed, and the other functionals are single points at its structures. The barriers are unchecked, as we found no measured one for a metal's passage through a known opening. Against related measurements, mostly on supported sheets or bulk crystals, r²SCAN+rVV10 missed two of our marks. Taking a top under the free atom's energy plus 0.3 eV as passable, it gave 4 of 5 reported outcomes (3 of them inferred with DFT's help), but not the only one that was blocked, Au at bilayer silica. For K on graphene it gave a binding 46% (0.46 eV) stronger, and a height just over 7% lower, than those on graphite, against marks of 25% and 7%. It met our marks on 6 bond lengths in graphene's holes (1.2% off on average; 4 are EXAFS fits of N-doped carbon powders) and on adatoms' sites and magnetism (5 of 6 right, but not Co's site). The search can miss a lower path or minimum. A second one, with other random starts and twice the effort, moved 5 of 58 random cases' barriers by over 0.1 eV: one down by 0.4 eV (53%), and four up by 8 to 14%. Another learned potential led DFT to a barrier over 0.1 eV lower in 2 of 27 (by 4 to 5%), and to such a deeper minimum in 1 of 28 (by 7% of its binding). Cells about twice as large moved 10 barriers by 0.05 eV on average (1.5% of their mean, but 45% of the smallest), and their binding energies by up to 7%, though the cases that depend most on the k-mesh weren't among them. In 4 cases VASP, on the same structures, differed by up to 0.02 eV in the barrier (at most 8%) and up to 0.13 eV in the binding energy (29% of that one)."], "members": [{"member": "monolayer 1H-MoSe₂", "r²SCAN+rVV10": 2.76, "HSE06+rVV10": 2.82, "rev-vdW-DF2": 2.36, "RPBE": 1.55}, {"member": "monolayer 1H-MoS₂", "r²SCAN+rVV10": 2.66, "HSE06+rVV10": 2.7, "rev-vdW-DF2": 2.26, "RPBE": 1.47}, {"member": "monolayer 1H-TaS₂", "rev-vdW-DF2": 2.55, "r²SCAN+rVV10": 2.74, "RPBE": 1.79}, {"member": "monolayer 1H-WSe₂", "r²SCAN+rVV10": 2.46, "HSE06+rVV10": 2.47, "rev-vdW-DF2": 2.08, "RPBE": 1.26}, {"member": "monolayer 1H-WS₂", "r²SCAN+rVV10": 2.35, "HSE06+rVV10": 2.35, "rev-vdW-DF2": 1.99, "RPBE": 1.17}, {"member": "monolayer 1T-HfSe₂", "r²SCAN+rVV10": 3.28, "HSE06+rVV10": 3.14, "rev-vdW-DF2": 2.9, "RPBE": 2.15}, {"member": "monolayer 1T-HfS₂", "r²SCAN+rVV10": 3.26, "HSE06+rVV10": 3.15, "rev-vdW-DF2": 2.89, "RPBE": 2.16}, {"member": "monolayer 1T-PtS₂", "r²SCAN+rVV10": 2.82, "HSE06+rVV10": 2.71, "rev-vdW-DF2": 2.32, "RPBE": 1.5}, {"member": "monolayer 1T-SnS₂", "r²SCAN+rVV10": 2.3, "HSE06+rVV10": 2.02, "rev-vdW-DF2": 1.99, "RPBE": 1.26}, {"member": "monolayer 1T-TiS₂", "r²SCAN+rVV10": 2.33, "HSE06+rVV10": 1.96, "rev-vdW-DF2": 2.16, "RPBE": 1.34}, {"member": "monolayer 1T-ZrS₂", "r²SCAN+rVV10": 2.92, "HSE06+rVV10": 2.8, "rev-vdW-DF2": 2.6, "RPBE": 1.81}, {"member": "monolayer GaS", "r²SCAN+rVV10": 2.08, "HSE06+rVV10": 1.8, "rev-vdW-DF2": 1.63, "RPBE": 0.84}, {"member": "monolayer GaSe", "r²SCAN+rVV10": 2.4, "HSE06+rVV10": 2.1, "rev-vdW-DF2": 1.9, "RPBE": 1.11}, {"member": "monolayer InSe", "r²SCAN+rVV10": 2.1, "HSE06+rVV10": 1.9, "rev-vdW-DF2": 1.71, "RPBE": 0.98}], "agreement": {"margin": 0.1, "all methods": {"on_each_member's_sign": {"agree": 14, "disagree": 0}, "on_each_pair's_order": {"agree": 67, "disagree": 2, "too_close_to_tell": 22}}, "rev-vdW-DF2 against r²SCAN+rVV10": {"on_each_member's_sign": {"agree": 14, "disagree": 0}, "on_each_pair's_order": {"agree": 70, "disagree": 0, "too_close_to_tell": 21}, "mean_difference": -0.366, "mean_absolute_difference_as_percent_of_the_mean_size": 14.0, "mean_absolute_difference_in_changes_between_members_as_percent_of_their_mean_size": 24.1}, "RPBE against r²SCAN+rVV10": {"on_each_member's_sign": {"agree": 14, "disagree": 0}, "on_each_pair's_order": {"agree": 71, "disagree": 0, "too_close_to_tell": 20}, "mean_difference": -1.15, "mean_absolute_difference_as_percent_of_the_mean_size": 44.1, "mean_absolute_difference_in_changes_between_members_as_percent_of_their_mean_size": 28.0}, "HSE06+rVV10 against r²SCAN+rVV10": {"on_each_member's_sign": {"agree": 13, "disagree": 0}, "on_each_pair's_order": {"agree": 62, "disagree": 0, "too_close_to_tell": 16}, "mean_difference": -0.138, "mean_absolute_difference_as_percent_of_the_mean_size": 6.0, "mean_absolute_difference_in_changes_between_members_as_percent_of_their_mean_size": 36.0}}}]}